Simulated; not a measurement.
{"material": "Pd(111) on SiO₂(110) (rutile structure)", "family": "metal films on oxides and halides", "design": {"metal": "Pd(111)", "substrate": "r-SiO2(110)"}, "interface": "Pd(111) on SiO₂(110) (rutile structure)", "metal_structure": "fcc", "model": "A clean film on a clean face, at 0 K. It is strained to a common cell with at least six of its atoms to a layer, and never to a smaller one or a multiple of that, even where the two lattices match, so it usually meets the face at many different sites. The work of adhesion is the work to part them, or twice the metal's surface energy if that is less. The contact angle follows from it by the Young–Dupré equation.", "method": "r²SCAN+rVV10 with PAW at 450 eV, in the DFT code. The learned potential PET-MAD searched for the face's reconstruction and the film's placing, and DFT relaxed the lowest that it found, with the ceramic's lower half held and the film's outer layers rigid. There is no dipole correction. The ceramic's surface energy is the mean for slabs of six and of seven layers, which give 1.68 and 1.69 J/m², by r²SCAN+rVV10, with its own PAW datasets and a smooth cutoff centred on 540 eV. Those two had every atom free, 0.05 eV of smearing and a dipole correction. Each material's crystal, the ceramic's surface energy, the metal's and an insulator's band edges were calculated once beforehand, and aren't among this design's timed runs. The crystals and edges are from the DFT code, and a surface energy whose method isn't given above is from the DFT code.", "check_against_measurements": {"summary": "The work of adhesion was compared with published wetting, mostly read at second hand (Harding 1970, Ogino 1973, Li 1992, Gladkikh 2015, and others). Nearly all is of liquid drops, whose works were divided by 0.78, the median ratio of the liquids' measured tensions to the calculated surface energies. On 46 pairs, changes were 0.73 J/m² off, against 0.84 for predicting none, but changes of substrate alone were no better than predicting none, and Fe, Co and Ni on silica came out about 1 J/m² too low. So the least change is supported only for a change of metal. A single contact angle, fitted to all pairs, does better, at 0.60. Pairs that reacted in the laboratory were left out, though some are allowed here, such as Ti on MgO. The angle was not scored, and the height and the barrier are unchecked. Three pairs that were found later, on Y₂O₃ and BaTiO₃, were missed by 0.4 to 0.6 J/m², and leave those figures nearly as they are. Only 16 of the listed crystals were compared, so the rest are unchecked, as are films of Sb, Bi and compounds.", "properties": {"work of adhesion": {"bar": "missed, with an error in a change of 0.73 J/m² where at most 0.45 was allowed, and 73% of signs right where 80% were needed", "least_change_taken_as_resolved": "0.8 J/m²"}}, "failed": {"a work of adhesion's change between two substrates": "an error in a change of 0.68 J/m², against a bar of 0.45 and 0.60 for predicting no change"}}, "caution": "Some of these results are doubtful; see the notes after them.", "work_of_adhesion_J_per_m2": 0.97, "work_to_part_J_per_m2": 0.97, "work_to_part_before_sides_relax_J_per_m2": 1.59, "work_to_part_by_PET_MAD_J_per_m2": 0.6, "given_back_as_sides_relax_J_per_m2": {"film": 0.14, "ceramic": 0.48}, "contact_angle_degrees": 119, "metal_surface_energy_J_per_m2": 1.89, "ceramic_surface_energy_mean_of_both_faces_J_per_m2": 1.68, "first_layer_above_highest_ceramic_atom_angstrom": 1.95, "first_layer_to_nearest_ceramic_atom": {"Pd–O": {"least_angstrom": 2.14, "mean_angstrom": 2.62, "film_atoms": 12, "film_atoms_near_the_least": 5, "near_means_within_angstrom": 0.35}, "Pd–Si": {"least_angstrom": 2.53, "mean_angstrom": 3.31, "film_atoms": 12, "film_atoms_near_the_least": 2, "near_means_within_angstrom": 0.35}}, "in_the_top_angstrom_of_a_cell_of_the_bare_face": "1 O and 1 Si", "area_angstrom2": 78.8, "film_principal_strains": [0.0661, -0.0611], "angle_as_laid_between_film_shortest_in_plane_bond_and_face_shortest_repeat_degrees": 9.7, "k_mesh": [3, 3, 1], "electron_barrier_with_HSE06_edges_eV": 3.78, "ceramic_HSE06_gap_on_its_mesh_eV": 7.74, "barrier_range_over_the_middle_atoms_eV": 2.59, "barrier_definition": "The bulk's HSE06 conduction edge, lined up on the electrostatic potential at the slab's middle atoms, less the slab's r²SCAN+rVV10 Fermi level. The range is the span of those atoms' line-ups. That span is between single sites of a thin, relaxed slab, and isn't the mean's error. In 173 test designs the innermost atoms alone moved the mean by at most about 0.25 eV.", "bulk_HSE06_and_r2SCAN_edges_seconds_on_16_CPUs": 4, "crystals": ["SiO₂ is indexed in P42/mnm, with a = 4.175 Å, c = 2.668 Å, as DFT relaxed it. It started from the Crystallography Open Database's entry 9005796, which PET-MAD relaxed first."], "structure_relaxed_by_PET_MAD": {"cell_angstrom": [[-5.905, -5.336, 0.0], [5.905, -8.004, 0.0], [0.0, 0.0, 28.134]], "elements": ["O", "O", "O", "O", "O", "Si", "Si", "Si", "Si", "Si", "O", "O", "O", "O", "O", "O", "O", "O", "O", "O", "Si", "Si", "Si", "Si", "Si", "O", "O", "O", "O", "O", "O", "O", "O", "O", "O", "Si", "Si", "Si", "Si", "Si", "O", "O", "O", "O", "O", "O", "O", "O", "O", "O", "Si", "Si", "Si", "Si", "Si", "O", "O", "O", "O", "O", "O", "O", "O", "O", "O", "Si", "Si", "Si", "Si", "Si", "O", "O", "O", "O", "O", "O", "O", "O", "O", "O", "Si", "Si", "Si", "Si", "Si", "O", "O", "O", "O", "O", "Pd", "Pd", "Pd", "Pd", "Pd", "Pd", "Pd", "Pd", "Pd", "Pd", "Pd", "Pd", "Pd", "Pd", "Pd", "Pd", "Pd", "Pd", "Pd", "Pd", "Pd", "Pd", "Pd", "Pd", "Pd", "Pd", "Pd", "Pd", "Pd", "Pd", "Pd", "Pd", "Pd", "Pd", "Pd", "Pd", "Pd", "Pd", "Pd", "Pd", "Pd", "Pd", "Pd", "Pd", "Pd", "Pd", "Pd", "Pd"], "positions_angstrom": [[2.952, -5.339, 5.5], [-2.952, -8.007, 5.5], [-2.952, -5.339, 5.5], [-2.952, -2.671, 5.5], [2.952, -8.007, 5.5], [2.953, -4.005, 6.499], [-2.952, -6.673, 6.499], [-2.952, -4.005, 6.499], [2.953, -9.341, 6.499], [2.953, -6.673, 6.499], [1.089, -4.004, 6.539], [-4.816, -6.672, 6.539], [1.089, -12.008, 6.539], [1.089, -9.34, 6.539], [1.089, -6.672, 6.539], [-1.088, -9.34, 6.538], [-1.088, -6.672, 6.538], [-1.088, -4.004, 6.538], [-1.088, -1.336, 6.538], [4.817, -6.672, 6.538], [0.0, -10.674, 6.781], [0.0, -8.006, 6.781], [0.0, -5.338, 6.781], [0.0, -2.67, 6.781], [0.0, -0.002, 6.781], [2.953, -5.337, 7.809], [-2.952, -8.004, 7.809], [-2.952, -5.337, 7.809], [-2.952, -2.669, 7.809], [2.953, -8.004, 7.809], [-0.0, -10.672, 8.478], [-0.0, -8.004, 8.478], [-0.0, -5.336, 8.478], [-0.0, -2.668, 8.478], [-0.0, -0.001, 8.478], [-0.0, -9.338, 9.617], [-0.0, -6.67, 9.617], [-0.0, -4.002, 9.617], [-0.0, -1.334, 9.617], [0.0, -12.006, 9.617], [-1.806, -9.338, 9.617], [-1.806, -6.67, 9.617], [-1.806, -4.002, 9.617], [4.099, -9.338, 9.617], [4.099, -6.67, 9.617], [1.806, -4.002, 9.617], [-4.099, -6.67, 9.617], [-4.099, -4.002, 9.617], [1.806, -9.338, 9.617], [1.806, -6.67, 9.617], [2.952, -5.336, 9.617], [-2.952, -8.004, 9.617], [-2.952, -5.336, 9.617], [-2.952, -2.668, 9.617], [2.952, -8.004, 9.617], [-0.002, -10.672, 10.782], [-0.001, -8.006, 10.783], [-0.0, -5.338, 10.781], [-0.001, -2.668, 10.779], [-0.002, 0.001, 10.781], [2.956, -5.335, 11.468], [-2.949, -8.003, 11.465], [-2.952, -5.336, 11.46], [-2.954, -2.67, 11.463], [2.953, -8.005, 11.466], [2.949, -3.996, 12.695], [-2.955, -6.667, 12.695], [-2.948, -4.01, 12.693], [2.957, -9.346, 12.692], [2.953, -6.671, 12.693], [1.101, -4.0, 12.704], [-4.807, -6.669, 12.706], [1.1, -12.006, 12.714], [1.102, -9.339, 12.715], [1.102, -6.669, 12.711], [-1.098, -9.338, 12.725], [-1.097, -6.67, 12.718], [-1.097, -4.002, 12.711], [-1.099, -1.336, 12.708], [4.806, -6.671, 12.72], [0.001, -10.672, 12.484], [0.001, -8.003, 12.486], [0.0, -5.335, 12.483], [0.0, -2.668, 12.479], [0.001, -0.001, 12.482], [2.944, -5.335, 13.751], [-2.966, -8.0, 13.757], [-2.952, -5.339, 13.757], [-2.941, -2.677, 13.752], [2.956, -8.01, 13.747], [-0.828, -11.731, 15.898], [-0.355, -14.627, 15.832], [-3.816, -7.77, 15.907], [-3.32, -10.635, 15.93], [-2.815, -13.497, 15.936], [-2.322, -16.391, 15.919], [-5.789, -9.542, 15.809], [-5.301, -12.417, 15.854], [1.108, -9.952, 15.917], [1.599, -12.856, 15.92], [-1.834, -5.969, 15.941], [-1.32, -8.863, 15.942], [-0.551, -10.176, 18.163], [-0.06, -13.073, 18.137], [-3.509, -6.177, 18.174], [-3.013, -9.065, 18.178], [-2.524, -11.949, 18.172], [-2.036, -14.827, 18.152], [-5.474, -7.948, 18.11], [-4.991, -10.823, 18.127], [-4.503, -13.714, 18.157], [1.898, -11.284, 18.17], [-7.45, -9.7, 18.138], [-1.047, -7.265, 18.153], [-0.24, -8.615, 20.387], [0.252, -11.506, 20.387], [-3.193, -4.614, 20.387], [-2.7, -7.504, 20.387], [-2.208, -10.394, 20.387], [-1.716, -13.284, 20.387], [-5.161, -6.392, 20.387], [-4.669, -9.282, 20.387], [-4.177, -12.173, 20.387], [-3.685, -15.063, 20.387], [-7.129, -8.171, 20.387], [-6.637, -11.061, 20.387], [-1.224, -11.728, 22.634], [-0.732, -14.618, 22.634], [-4.177, -7.726, 22.634], [-3.685, -10.616, 22.634], [-3.193, -13.507, 22.634], [-2.7, -16.397, 22.634], [-6.145, -9.505, 22.634], [-5.653, -12.395, 22.634], [0.744, -9.949, 22.634], [1.236, -12.84, 22.634], [-2.208, -5.948, 22.634], [-1.716, -8.838, 22.634]]}, "structure_relaxed_by_DFT": {"cell_angstrom": [[-5.905, -5.336, 0.0], [5.905, -8.004, 0.0], [0.0, 0.0, 28.134]], "elements": ["O", "O", "O", "O", "O", "Si", "Si", "Si", "Si", "Si", "O", "O", "O", "O", "O", "O", "O", "O", "O", "O", "Si", "Si", "Si", "Si", "Si", "O", "O", "O", "O", "O", "O", "O", "O", "O", "O", "Si", "Si", "Si", "Si", "Si", "O", "O", "O", "O", "O", "O", "O", "O", "O", "O", "Si", "Si", "Si", "Si", "Si", "O", "O", "O", "O", "O", "O", "O", "O", "O", "O", "Si", "Si", "Si", "Si", "Si", "O", "O", "O", "O", "O", "O", "O", "O", "O", "O", "Si", "Si", "Si", "Si", "Si", "O", "O", "O", "O", "O", "Pd", "Pd", "Pd", "Pd", "Pd", "Pd", "Pd", "Pd", "Pd", "Pd", "Pd", "Pd", "Pd", "Pd", "Pd", "Pd", "Pd", "Pd", "Pd", "Pd", "Pd", "Pd", "Pd", "Pd", "Pd", "Pd", "Pd", "Pd", "Pd", "Pd", "Pd", "Pd", "Pd", "Pd", "Pd", "Pd", "Pd", "Pd", "Pd", "Pd", "Pd", "Pd", "Pd", "Pd", "Pd", "Pd", "Pd", "Pd"], "positions_angstrom": [[2.952, -5.339, 5.5], [-2.952, -8.007, 5.5], [-2.952, -5.339, 5.5], [-2.952, -2.671, 5.5], [2.952, -8.007, 5.5], [2.953, -4.005, 6.499], [-2.952, -6.673, 6.499], [-2.952, -4.005, 6.499], [2.953, -9.341, 6.499], [2.953, -6.673, 6.499], [1.089, -4.004, 6.539], [-4.816, -6.672, 6.539], [1.089, -12.008, 6.539], [1.089, -9.34, 6.539], [1.089, -6.672, 6.539], [-1.088, -9.34, 6.538], [-1.088, -6.672, 6.538], [-1.088, -4.004, 6.538], [-1.088, -1.336, 6.538], [4.817, -6.672, 6.538], [0.0, -10.674, 6.781], [0.0, -8.006, 6.781], [0.0, -5.338, 6.781], [0.0, -2.67, 6.781], [0.0, -0.002, 6.781], [2.953, -5.337, 7.809], [-2.952, -8.004, 7.809], [-2.952, -5.337, 7.809], [-2.952, -2.669, 7.809], [2.953, -8.004, 7.809], [-0.0, -10.672, 8.478], [-0.0, -8.004, 8.478], [-0.0, -5.336, 8.478], [-0.0, -2.668, 8.478], [-0.0, -0.001, 8.478], [0.0, -9.338, 9.617], [0.0, -6.67, 9.617], [0.0, -4.002, 9.617], [0.0, -1.334, 9.617], [0.0, -12.006, 9.617], [-1.806, -9.338, 9.617], [-1.806, -6.67, 9.617], [-1.806, -4.002, 9.617], [4.099, -9.338, 9.617], [4.099, -6.67, 9.617], [1.806, -4.002, 9.617], [-4.099, -6.67, 9.617], [-4.099, -4.002, 9.617], [1.806, -9.338, 9.617], [1.806, -6.67, 9.617], [2.952, -5.336, 9.617], [-2.952, -8.004, 9.617], [-2.952, -5.336, 9.617], [-2.952, -2.668, 9.617], [2.952, -8.004, 9.617], [-0.003, -10.682, 10.758], [-0.002, -8.021, 10.776], [-0.003, -5.328, 10.77], [-0.002, -2.648, 10.743], [-0.002, 0.002, 10.758], [2.974, -5.337, 11.416], [-2.939, -8.001, 11.422], [-2.961, -5.335, 11.422], [-2.96, -2.669, 11.419], [2.965, -8.013, 11.416], [2.943, -4.0, 12.636], [-2.931, -6.674, 12.646], [-2.935, -4.012, 12.642], [2.949, -9.357, 12.641], [2.931, -6.679, 12.626], [1.128, -3.956, 12.596], [-4.798, -6.664, 12.649], [1.106, -12.012, 12.662], [1.118, -9.368, 12.645], [1.133, -6.674, 12.604], [-1.108, -9.359, 12.678], [-1.121, -6.677, 12.648], [-1.12, -3.957, 12.612], [-1.103, -1.332, 12.652], [4.799, -6.677, 12.668], [-0.001, -10.674, 12.477], [0.01, -7.995, 12.577], [0.007, -5.32, 12.735], [0.005, -2.665, 12.446], [0.002, -0.001, 12.477], [2.934, -5.347, 13.679], [-2.967, -8.011, 13.708], [-2.952, -5.345, 13.706], [-2.949, -2.686, 13.703], [2.954, -8.022, 13.677], [-0.912, -11.96, 15.735], [-0.431, -14.792, 15.673], [-4.003, -8.067, 15.707], [-3.462, -10.906, 15.755], [-2.91, -13.706, 15.789], [-2.294, -16.642, 15.753], [-5.876, -10.017, 15.184], [-5.449, -12.776, 15.365], [1.028, -10.184, 15.699], [1.541, -13.038, 15.738], [-1.941, -6.267, 15.776], [-1.453, -9.15, 15.78], [-0.611, -10.387, 17.972], [-0.121, -13.273, 17.951], [-3.599, -6.415, 17.965], [-3.104, -9.288, 17.982], [-2.602, -12.143, 17.986], [-2.111, -15.023, 17.959], [-5.565, -8.201, 17.868], [-5.096, -11.056, 17.858], [-4.595, -13.904, 17.92], [1.842, -11.483, 17.958], [-7.525, -9.937, 17.922], [-1.121, -7.497, 17.942], [-0.32, -8.821, 20.166], [0.172, -11.711, 20.166], [-3.273, -4.819, 20.166], [-2.781, -7.71, 20.166], [-2.289, -10.6, 20.166], [-1.797, -13.49, 20.166], [-5.241, -6.598, 20.166], [-4.749, -9.488, 20.166], [-4.257, -12.378, 20.166], [-3.765, -15.268, 20.166], [-7.209, -8.376, 20.166], [-6.717, -11.267, 20.166], [-1.304, -11.934, 22.413], [-0.812, -14.824, 22.413], [-4.257, -7.932, 22.413], [-3.765, -10.822, 22.413], [-3.273, -13.712, 22.413], [-2.781, -16.602, 22.413], [-6.225, -9.71, 22.413], [-5.733, -12.601, 22.413], [0.664, -10.155, 22.413], [1.156, -13.045, 22.413], [-2.289, -6.153, 22.413], [-1.796, -9.043, 22.413]]}, "notes_on_the_results": {"warnings": ["The film lies on a thinner slab than the surface energy is for, and wasn't tried on a thicker one."]}, "run_times": ["search of a film's placings with PET-MAD (138 atoms): 79 s on 16 vCPUs (AMD EPYC).", "r²SCAN+rVV10 relaxation of a slab, 5 runs (48 to 138 atoms): 35 to 1,394 s each on 16 vCPUs (AMD EPYC, Intel Xeon).", "r²SCAN+rVV10 levels of a slab (138 atoms): 87 s on 16 vCPUs (AMD EPYC)."]}